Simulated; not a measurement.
{"property": "capture of carriers at a defect's level", "host": "silicon", "formula": "Si", "space_group": "Fd-3m", "defect": "B on a site of Si next to an interstitial Mn", "symbol": "B_Si–Mn_i", "level": "(+1/0)", "series": ["Capture at the levels of B_Si–Mn_i in silicon", "Capture at the (+1/0) level of B_Si in silicon, alone and with a neighbouring defect", "Capture at the (+1/0) level of Mn_i in silicon, alone and with a neighbouring defect"], "method": "Every value is calculated by DFT, and not measured, in our plane-wave PAW DFT code. Each is under its method's name: the screened hybrid HSE06; DD-r²SCAN, which is r²SCAN with a share of 1/ε∞ = 0.089 of unscreened exact exchange; the middle-range hybrid HISS; or plain r²SCAN, whose gap is too narrow. The cell has 216 sites, on r²SCAN's lattice, with a shifted 2×2×2 k-mesh and smooth cutoffs centred on 360 eV (HSE06 and HISS) and 480 eV (DD-r²SCAN and r²SCAN). Each charge's start came from a search of many sites, shapes and spins in r²SCAN and HSE06, on an earlier build. HSE06 relaxed those starts. To find two states that a downhill path joins, one charge's structure is then given the other charge and relaxed. Each method relaxed both states at those spins, and followed each along the line through the minima, with closed shells kept unpolarised. Lower electronic states were searched for at both minima's structures, and not at the other points. The points take a looser SCF tolerance than the default, which moved a test's energy by under 0.2 meV. Where the carrier leaves its orbital on the defect, the difference of the two curves is extended as a straight line. Levels have Kumagai and Oba's correction (Phys. Rev. B 89, 195205), and count from that method's own band edges. Cross-sections follow Alkauskas, Yan and Van de Walle (Phys. Rev. B 90, 075202), on each method's anharmonic curves. All take HSE06's electron–phonon coupling with the bands within 26 meV of the edge, uncorrected for the cell's charge, and a point charge's Sommerfeld factor at HSE06's harmonic mean mass. That analysis is by our own code. There is no spin–orbit coupling, dispersion term, vibrational entropy or narrowing of the gap by vibrations.", "lab_check": {"result": "This kind missed most of the marks that were set before it was compared with measurements. Only its levels passed. The figures are HSE06's, mostly for Si, Ge and GaN, and no gate oxide or silicon nitride was checked.", "levels": "Passed in HSE06 and DD-r²SCAN, and missed in the other two. 55 of 57 were found, and missed by 0.13 eV on average (10% of the gap), and by up to 0.67. DD-r²SCAN's missed by 0.13, HISS's by 0.18 and r²SCAN's by 0.28. Differences within a host missed by 0.14 eV, which is 90% of their mean size, though those over 0.2 eV had the right sign in 93% of pairs. The only three in oxides (Ga₂O₃ and ZnO) were all about 0.4 eV too shallow (34 to 71% of their depth). HSE06's gaps of GaN and AlN are 8% too narrow, and the other hybrids' 5 to 16% too wide. Oxides' gaps may be further off.", "relaxation_energies": "Missed. 20 were too large by 0.17 eV on average (53% of the measured mean), as an offset and not a factor, and the other hybrids' were larger still. In GaN about 0.07 eV of that comes from how the measured ones are defined. Changes within a host were good to 28%, and those over 0.1 eV had the right sign in 96% of pairs. Ten phonon energies were 37% too low, largely as they leave out the ions beyond the cell.", "light": "Missed. All 16 energies were too low, by 0.45 eV on average (17%; DD-r²SCAN's missed by 12% and HISS's by 11%) and by up to 1.3 in ZnO, though changes over 0.2 eV within a host all had the right sign. Ten widths in GaN were within 11% on average, but their order was unreliable.", "cross_sections": "Missed badly. 30 of 44 got a value. The 16 that release under three times their relaxation energy were off by a median factor of 10, and by up to 10⁵. The other 14 were off by a median factor of about 6,000, and by up to 10¹⁰ or more, nearly all too low, as were all 7 at attractive centres.", "barriers": "Missed. The cross-sections' own had a value for only 11, which missed by 0.02 eV on average, or as much as their size. Of the 16 classical barriers on the curves, 8 were under 0.1 eV, and the rest were 0.12 to 2.3 eV. So a high barrier or a small cross-section here doesn't show that the real capture is slow."}, "known_error": "A random sample, of 69 levels of 25 defects, was repeated in HSE06 in a cell about twice as large, at one k-point. In gaps over 2 eV the levels moved by 0.3% of the gap on average, the relaxation energies by 1.5% of their mean and the barriers by 5% of theirs. In narrower gaps those were 1.3%, 7% and 27%, the last mostly in a few cases. Cross-sections typically moved under twofold, but at worst by over 10⁵ (in Ge). By the later, fuller set of those repeats, about one in nine distances between the minima, and one in seven Huang–Rhys factors, moved by 10% or more. Searching 26 crossings in all coordinates changed their barriers by about 20% of their mean, and lowered 5 by over 0.1 eV. In a small cell, VASP's HSE06 repeated 172 sums of the two relaxation energies to 0.3% of their mean in the wider gaps, and to 0.5% in the narrower. In one more it ended in another electronic state, and was 55% higher. A barrier that rests on an extended curve is rough. Searching 61 defects again, with three times the random moves, found a lower state at 7 of their 183 stable charges (4%).", "definitions": "Q is the mass-weighted distance along the straight line from the higher charge's minimum (x = 0) to the lower's (x = 1). A charge's relaxation energy is its energy at the other's structure above its own minimum. Its phonon energy is from the cell's curvature along Q about that minimum, and its Huang–Rhys factor counts the phonons in its relaxation. A barrier on the curves is the least classical energy at which the two states meet, with the carrier at its band's edge. Tunnelling or a crossing off the line can make a real activation energy far lower, and a repulsive centre's field adds to it. Marcus's is (released − λ)²/4λ, for the mean relaxation energy λ, where the two are within twofold. A capture is inverted if it releases more than the final charge's relaxation energy. Light's energies are vertical ones, between the level and that band's edge. They're given where they lie in the gap and both charges keep the carrier on the defect, and don't show that it glows. A width is at half height, for a Gaussian. It takes one vibration along the line for all those in the cell, and so is narrower than they would give wherever soft and stiff ones both take part. A cross-section is for direct capture by many phonons alone, into one final structure, and is the coefficient over √(3kT/m), with the density-of-states mass. It leaves out capture through excited or hydrogen-like states, other vibrations, Auger capture and light, so a real one can be far larger. The carrier is taken to be in its band, though many oxides trap holes by themselves. A host's atom between the sites, with an empty site beside it, has sometimes just swung aside by about 1 Å, with its bonds whole. A small v is a vacancy.", "band_gap_eV": {"HSE06": 1.14, "DD-r²SCAN": 1.15, "HISS": 1.42, "r²SCAN": 0.77}, "level_above_valence_band_eV": {"HSE06": 0.78, "DD-r²SCAN": 0.68, "HISS": 1.06, "r²SCAN": 0.37}, "distance_between_the_minima_u½Å": {"HSE06": 0.92, "DD-r²SCAN": 0.9, "HISS": 0.95, "r²SCAN": 0.87}, "longest_move_of_an_atom_Å": {"HSE06": 0.06, "DD-r²SCAN": 0.06, "HISS": 0.07, "r²SCAN": 0.06}, "states": [{"charge": 1, "net_spin_μB": 5, "structure_in_HSE06": "One B lies on a 4-fold site of Si, with 4 Si at 2.09 to 2.17 Å and 1 Mn at 2.21 Å. One Mn lies between the sites, with 1 B at 2.21 Å and 9 Si at 2.48 to 2.81 Å. Those two atoms are 2.21 Å apart.", "relaxation_energy_eV": {"HSE06": 0.08, "DD-r²SCAN": 0.08, "HISS": 0.1, "r²SCAN": 0.07}, "phonon_energy_meV": {"HSE06": 29, "DD-r²SCAN": 28, "HISS": 30, "r²SCAN": 27}, "Huang_Rhys_factor": {"HSE06": 2.9, "DD-r²SCAN": 2.8, "HISS": 3.3, "r²SCAN": 2.5}}, {"charge": 0, "net_spin_μB": 4, "structure_in_HSE06": "One B lies on a 4-fold site of Si, with 4 Si at 2.07 to 2.15 Å and 1 Mn at 2.25 Å. One Mn lies between the sites, with 1 B at 2.25 Å and 9 Si at 2.41 to 2.82 Å. Those two atoms are 2.25 Å apart.", "relaxation_energy_eV": {"HSE06": 0.08, "DD-r²SCAN": 0.07, "HISS": 0.09, "r²SCAN": 0.06}, "phonon_energy_meV": {"HSE06": 28, "DD-r²SCAN": 28, "HISS": 30, "r²SCAN": 27}, "Huang_Rhys_factor": {"HSE06": 2.7, "DD-r²SCAN": 2.6, "HISS": 3.0, "r²SCAN": 2.3}}], "electron_capture": {"reaction": "B_Si–Mn_i(+1) + e⁻ → B_Si–Mn_i(0)", "centre": "attractive", "energy_released_eV": {"HSE06": 0.36, "DD-r²SCAN": 0.47, "HISS": 0.37, "r²SCAN": 0.41}, "barrier_rests_on_an_extended_curve_in": "HSE06, DD-r²SCAN, HISS and r²SCAN", "barrier_on_the_curves_eV": {"HSE06": 0.37, "DD-r²SCAN": 0.75, "HISS": 0.27, "r²SCAN": "0.5 to 0.7, by where the extension begins"}, "Marcus's_barrier_eV": {"HSE06": 0.25, "DD-r²SCAN": 0.52, "HISS": 0.19, "r²SCAN": 0.45}, "emitted_light_eV": {"HSE06": 0.29, "DD-r²SCAN": 0.4, "HISS": 0.28, "r²SCAN": 0.34}, "its_width_at_0_K_eV": {"HSE06": 0.09, "DD-r²SCAN": 0.09, "HISS": 0.1, "r²SCAN": 0.08}, "absorbed_light_that_frees_the_carrier_eV": {"HSE06": 0.45, "DD-r²SCAN": 0.55, "HISS": 0.46, "r²SCAN": 0.47}, "doubts_on_the_cross_section": "In HSE06 the capture releases over three times its relaxation energy, where one vibration gives far too little, and other routes usually take over. An attractive centre often captures much faster through its hydrogen-like states.", "direct_multiphonon_cross_section_at_300_K_cm²": {"HSE06": 1.1e-16, "DD-r²SCAN": 1.8e-19, "HISS": 5.6e-16}, "its_range_among_the_hybrids_in_decades": 3.5, "in_HSE06": {"coupling_eV_per_u½Å": 0.034, "coupling_taken_at": "B_Si–Mn_i(0)", "Sommerfeld_factor_at_300_K": 7.4, "coefficient_at_300_K_cm³_per_s": 2.3e-09, "cross_section_cm²": {"150 K": 2.6e-17, "450 K": 3.9e-16}, "its_activation_energy_near_300_K_eV": 0.07}}, "hole_capture": {"reaction": "B_Si–Mn_i(0) + h⁺ → B_Si–Mn_i(+1)", "centre": "neutral", "energy_released_eV": {"HSE06": 0.78, "DD-r²SCAN": 0.68, "HISS": 1.06, "r²SCAN": 0.37}, "barrier_on_the_curves_eV": {"HSE06": 1.28, "DD-r²SCAN": 1.05, "HISS": 2.11, "r²SCAN": 0.31}, "Marcus's_barrier_eV": {"HSE06": 1.52, "DD-r²SCAN": 1.19, "HISS": 2.45, "r²SCAN": 0.36}, "emitted_light_eV": {"HSE06": 0.69, "DD-r²SCAN": 0.6, "HISS": 0.96, "r²SCAN": 0.3}, "its_width_at_0_K_eV": {"HSE06": 0.12, "DD-r²SCAN": 0.11, "HISS": 0.13, "r²SCAN": 0.1}, "absorbed_light_that_frees_the_carrier_eV": {"HSE06": 0.85, "DD-r²SCAN": 0.75, "HISS": 1.15, "r²SCAN": 0.43}, "doubts_on_the_cross_section": "In HSE06 the capture releases over three times its relaxation energy, where one vibration gives far too little, and other routes usually take over.", "direct_multiphonon_cross_section_at_300_K_cm²": {"HSE06": "under 1e-24", "DD-r²SCAN": 3.4e-23, "HISS": "under 1e-24", "r²SCAN": 7.6e-18}, "in_HSE06": {"coupling_eV_per_u½Å": 0.023, "coupling_taken_at": "B_Si–Mn_i(0)", "Sommerfeld_factor_at_300_K": 1.0}}, "agreement_between_methods": {"the_level_lies": {"in the gap's upper half": "HSE06, DD-r²SCAN and HISS", "in the gap's lower half": "r²SCAN"}, "the_lower_barrier_on_the_curves_is": {"the electron's": "HSE06, DD-r²SCAN and HISS"}, "the_electron's_capture_is": {"inverted": "HSE06, DD-r²SCAN, HISS and r²SCAN"}, "the_hole's_capture_is": {"inverted": "HSE06, DD-r²SCAN, HISS and r²SCAN"}, "range_of_λ_among_the_hybrids_as_percent_of_its_mean": 22}, "atoms_in_HSE06": {"orbital_that_takes_the_carrier": "By Löwdin's projections at x = 0.5 and one k-point, which can make like atoms differ, it has 48% on Mn1 (mostly d), 7% on Si10 (mostly p), 6% on Si9 (mostly p) and 5% on Si2 (mostly p), and 6% on the half of the atoms that is furthest from the defect.", "bonds_and_near_distances_that_change_most_Å_from_+1_to_0": ["Si5–Mn1 2.481 → 2.409", "Si8–Mn1 2.814 → 2.757", "Si2–B1 2.173 → 2.132", "B1–Mn1 2.215 → 2.254", "Si3–Mn1 2.607 → 2.574", "Si7–Si10 2.420 → 2.388"], "columns": "atom | place at x = 0, in Å from the defect's middle | move to x = 1, in Å | moments at x = 0 and 1, in μB", "nearest_atoms": ["Mn1 | -0.64 0.64 0.64 | -0.02 0.02 0.02 | 3.94 3.47", "B1 | 0.64 -0.64 -0.64 | -0.01 -0.02 0.00 | 0.06 0.04", "Si1 | 1.85 -1.85 -1.85 | -0.01 0.00 0.01 | 0.02 0.01", "Si2 | -0.58 -1.97 0.58 | 0.02 0.01 -0.02 | 0.06 0.02", "Si3 | 1.97 0.58 0.58 | -0.05 0.01 -0.01 | 0.06 0.03", "Si4 | -0.58 0.58 -1.97 | 0.01 0.00 0.05 | 0.06 0.03", "Si5 | -2.10 -0.74 2.10 | 0.03 0.04 -0.04 | 0.09 0.07", "Si6 | 0.74 2.10 2.10 | -0.01 -0.02 0.02 | 0.09 0.07", "Si7 | -2.10 2.10 -0.74 | -0.02 -0.03 0.02 | 0.09 0.07", "Si8 | -0.71 3.45 0.71 | 0.01 -0.04 0.00 | 0.04 0.04", "Si9 | -0.71 0.71 3.45 | 0.01 0.01 0.01 | 0.04 0.01", "Si10 | -3.45 0.71 0.71 | -0.02 0.01 -0.01 | 0.04 0.00", "Si11 | -3.48 -2.05 3.48 | 0.04 0.03 -0.03 | 0.02 0.01"]}, "curves_in_HSE06": {"columns": "x | Q in u½Å | the cell's energy in eV above its own minimum, of B_Si–Mn_i(+1) | of B_Si–Mn_i(0). Brackets mark a point that the curve leaves out, as one charge's electrons are changing their state there or before it, and a dash one that wasn't obtained.", "points": ["-5.99 | -5.48 | 2.586 | –", "-4.32 | -3.95 | 1.387 | –", "-2.77 | -2.53 | 0.588 | –", "-1.30 | -1.19 | 0.135 | (0.274)", "0.00 | 0.00 | 0.000 | 0.076", "0.25 | 0.23 | 0.005 | 0.044", "0.50 | 0.46 | 0.021 | 0.020", "0.75 | 0.69 | 0.047 | 0.005", "1.00 | 0.92 | 0.084 | 0.000", "2.33 | 2.13 | 0.468 | 0.149", "3.65 | 3.34 | 1.185 | 0.617", "4.93 | 4.52 | 2.230 | 1.418", "6.23 | 5.70 | (3.605) | 2.621"]}, "host_crystal": {"primitive_cell_Å": ["0.0000 2.7221 -2.7221", "-2.7221 -2.7221 0.0000", "0.0000 2.7221 2.7221"], "supercell_matrix": [[-3, -6, -3], [-3, 0, 3], [-3, 0, -3]], "nearest_image_Å": 16.3, "means_over_directions_in_HSE06": {"optical_permittivity": 11.22, "static_permittivity": 11.2}, "masses_of_one_band_and_valley_in_HSE06": {"electron": {"density_of_states": 0.32, "harmonic_mean": 0.26}, "hole": {"density_of_states": 0.57, "harmonic_mean": 0.22}}}, "run_times": ["HSE06 relaxation and search for lower electronic states in our DFT code, 3 runs (217 atoms): 71 to 175 s each on one H100.", "HSE06 in our DFT code: both charges' relaxations, the points of both curves, and the searches for lower electronic states (217 atoms): 635 s on one H100.", "HSE06 relaxation of the perfect supercell, and band edges in the primitive cell, in our DFT code (216 atoms): 15 s on one H200.", "HSE06 electron–phonon couplings with the band edges in our DFT code (217 atoms): 516 s on one H100.", "DD-r²SCAN in our DFT code: both charges' relaxations, the points of both curves, and the searches for lower electronic states (217 atoms): 1,239 s on one H100.", "DD-r²SCAN relaxation of the perfect supercell, and band edges in the primitive cell, in our DFT code (216 atoms): 21 s on one H100.", "HISS in our DFT code: both charges' relaxations, the points of both curves, and the searches for lower electronic states (217 atoms): 840 s on one H100.", "HISS relaxation of the perfect supercell, and band edges in the primitive cell, in our DFT code (216 atoms): 27 s on one H200.", "r²SCAN in our DFT code: both charges' relaxations, the points of both curves, and the searches for lower electronic states (217 atoms): 5,878 s on 32 vCPUs (AMD EPYC 9755).", "r²SCAN relaxation of the perfect supercell, and band edges in the primitive cell, in our DFT code (216 atoms): 62 s on 32 vCPUs (AMD EPYC)."]}